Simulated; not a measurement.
{"formula": "Ag3Sn4Te8", "space_group": "C2/m", "property": "plasma frequency and Fermi velocity", "method": {"name": "r²SCAN+rVV10", "program": "The DFT code and BoltzTraP2 26.3.1", "known_error": "In our tests on 28 metals, its plasma frequencies missed the measured ones by 13% in the median and were mostly too high, most of all in the magnets Fe and FeSn, at 1.7 and 2.6 times the measured."}, "notes": ["BoltzTraP2 interpolated the bands from 2796 irreducible k-points. The sums over the Fermi surface are at 300 K, without spin–orbit coupling. The plasma frequency is Drude's, unscreened. All electrons are taken to have one mean free path λ, which isn't calculated. Correlations that make electrons heavier are left out."], "structure": {"cell": {"a": 11.947, "b": 12.023, "c": 8.444, "beta": 134.71}, "sites": [["Ag", "2a", 0, 0, 0], ["Ag", "4e", 0.25, 0.25, 0], ["Sn", "2b", 0, 0.5, 0], ["Sn", "2d", 0, 0.5, 0.5], ["Sn", "4f", 0.25, 0.25, 0.5], ["Te", "4g", 0, 0.2461, 0], ["Te", "4h", 0, 0.2488, 0.5], ["Te", "4i", 0.2401, 0, 0.4906], ["Te", "4i", 0.2492, 0, 0.0062]], "relaxed_in": "r²SCAN+rVV10", "starting_structure": "a calculated one from the Alexandria database"}, "values": {"plasma_frequency_eV": 3.47, "rms_fermi_velocity_1e5_m_per_s": 5.56, "resistivity_times_mean_free_path_1e-16_ohm_m2": 23.9, "lowest_plasma_frequency_eV": 3.3, "highest_plasma_frequency_eV": 3.68, "resistivity_times_mean_free_path_along_best_axis_1e-16_ohm_m2": 22.1, "resistivity_times_mean_free_path_along_worst_axis_1e-16_ohm_m2": 26.1}, "ground_state": {"method": "r²SCAN+rVV10", "program": "dft", "energy_above_hull_meV_per_atom": 44, "magnetic_order": "none"}, "notes_on_the_results": {"notes": ["The plasma frequency is 3.68 eV at 11° from a, 3.41 along b and 3.30 at 11° from the normal to the ab plane, with a root mean square of 3.47. On their own k-mesh, these sums have 0.43 states per eV and atom at the Fermi level.", "The resistivity times λ is 22.1 × 10⁻¹⁶ Ω m² at 17° from a, 24.0 along b and 26.1 at 17° from the normal to the ab plane, with a harmonic mean of 23.9."]}, "run_times": {"this_property": ["r²SCAN+rVV10 single point with band energies, 11 runs (15 atoms, 5×5×5 k-mesh): from 31 s (bands at 366 k-points) to 3.8 min (bands at 1,036 k-points) on 16 vCPUs, summing to 18 min.", "BoltzTraP2, band interpolation and Boltzmann transport, 5 runs (15 atoms, 6 bands): from 3 s (60 irreducible k-points) to 49 s (2,796 irreducible k-points) on 4 vCPUs (AMD EPYC), summing to 70 s.", "Together these used 4.8 vCPU-hours."]}}